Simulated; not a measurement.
{"formula": "AgZn6Ga8", "space_group": "R-3", "property": "optical response and colour of a metal", "method": {"name": "r²SCAN", "program": "dft", "known_error": "In our tests on 21 metals, its reflectance near 633 nm missed the measured one by 4 percentage points in the median, but by 19 to 28 in copper, TiN and AuAl₂, and in an earlier test by 38 in VN."}, "notes": ["The spectrum is that of independent particles, without local fields or spin–orbit coupling. The free electrons' damping isn't calculated, but taken as 0.1 eV. The transitions between bands are smeared by 0.1 eV, and their lifetimes, which would smooth peaks and dips, are left out.", "A reflectance is a flat surface's at normal incidence, and the colour is that of its mirror reflection in daylight. They and ε are means over polarisations. The film is free-standing and has that mean ε, and the sunlight is AM1.5G. The sphere is far smaller than the wavelength, and a value for a range is a mean over photon energy.", "The lowest plasmon is taken as the first energy at which ε₁ rises through zero with an ε₂ under 2, or under 5 if that zero is sharp. The strongest peak of energy loss can lie far higher. Over 8 eV ε₁ often grazes zero, so the plasmon can be many eV wide, and another zero could have counted. Its energy hasn't been tested against measurement."], "structure": {"cell": {"a": 8.625, "c": 11.865}, "sites": [["Ag", "3a", 0, 0, 0], ["Zn", "18f", 0.0623, 0.212, 0.4132], ["Ga", "6c", 0, 0, 0.2297], ["Ga", "18f", 0.0357, 0.416, 0.5784]], "relaxed_in": "r²SCAN", "starting_structure": "a calculated one from the Alexandria database"}, "values": {"unscreened_plasma_energy_of_free_electrons_eV": 6.38, "least_unscreened_plasma_energy_over_polarisations_eV": 6.32, "polarisation_of_plasmon_and_onset": "none, as they are those of the mean ε", "lowest_plasmon_eV": 13.3, "interband_onset_eV": null, "reflectance_percent": {"450 nm": 83, "550 nm": 82, "633 nm": 81, "650 nm": 81}, "permittivity_at_633_nm": {"ε1": -35, "ε2": 36}, "interband_ε2": {"0.5 eV": 214, "0.75 eV": 112, "1 eV": 75, "1.25 eV": 62, "1.5 eV": 53, "2 eV": 34, "3 eV": 11, "5 eV": 2.3}, "plasmonic_quality_−ε1/ε2_at_633_nm": 0.98, "colour_CIELAB": {"L*": 93, "a*": 0, "b*": 0, "C*": 1}, "sunlight_absorbed_by_an_opaque_piece_percent": 18, "daylight_through_a_10_nm_film_percent": 9, "width_of_hyperbolic_range_eV": 0.0, "absorption_of_a_small_sphere_in_water_um2_per_um3": {"400 to 700 nm": 5.3, "700 to 1350 nm": 1.8}, "mean_interband_ε2_from_800_to_2500_nm": 93}, "ground_state": {"method": "r²SCAN", "program": "dft", "energy_above_hull_meV_per_atom": 98, "magnetic_order": "none"}, "notes_on_the_results": {"notes": ["The free electrons' plasma energy is 6.38 eV (6.3 across c and 6.5 along c). With the transitions between bands, the lowest plasmon lies at 13.30 eV, where the mean ε₁ rises through zero and ε₂, with the free electrons' part, is 0.45.", "The mean ε₂ of the transitions between bands is already over 1 at 0.3 eV, the lowest energy that is looked at, so no onset is given. A clear window, in which it stays under 1 just above the plasmon, is looked for only where the plasmon lies under 5 eV.", "At 633 nm, depending on the polarisation, it reflects 83% across c and 77% along c, a contrast of 6 points.", "The absorption of a small sphere of it in water has no strong, clear peak between 0.5 and 5 eV, but rises to 68 μm² per μm³ by 5 eV. The sphere's plasmon needs ε₁ near −3.5 and a small ε₂."]}, "run_times": {"this_property": ["r²SCAN single point with independent-particle optics (15 atoms, 250 k-points, 175 bands, k·p interpolation between the k-points): 71 s on 16 vCPUs (Intel Xeon)."]}}